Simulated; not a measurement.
{"formula": "BiSn5Se6", "space_group": "C2/m", "property": "electric field gradients and quadrupole couplings", "method": {"name": "r²SCAN+rVV10", "program": "dft", "known_error": "In our tests on 74 crystals, 83 quadrupole couplings of various elements lay typically 10% from the measured ones, and within 25% four times in five, though small ones can be far off."}, "notes": ["The gradients are for atoms at rest. Vzz is the tensor's principal value of largest size. A coupling is the size of eQVzz/h, for the isotope's tabulated quadrupole moment Q (Stone, IAEA, INDC(NDS)-0833, 2021, and for Bi arXiv:2503.19488). A site's number counts its element's sites in the structure's order. The gradients are calculated with harder PAW data than usual, which can change the gradients at elements other than Bi by about a tenth.", "Spin–orbit coupling is left out, which can move the gradients at and beside Bi and Sn. In our tests it moved some heavy elements' by next to nothing, and Bi's in Bi₂Se₃ by over half."], "caution": "Some of these results are doubtful; see the notes after them.", "structure": {"cell": {"a": 7.133, "b": 12.565, "c": 7.647, "beta": 109.08}, "sites": [["Bi", "2a", 0, 0, 0], ["Sn", "2d", 0, 0.5, 0.5], ["Sn", "4g", 0, 0.333, 0], ["Sn", "4h", 0, 0.1651, 0.5], ["Se", "4i", 0.2464, 0, 0.7453], ["Se", "8j", 0.2477, 0.1659, 0.2487]], "relaxed_in": "r²SCAN+rVV10", "starting_structure": "a calculated one from the Alexandria database"}, "values": {"sites": {"Bi": {"Vzz_1e21_V_per_m2": -23.6, "asymmetry": 0.48, "Vzz_axis": "at 71° to its shortest bond (to Se)", "isotope": "209Bi", "quadrupole_coupling_size_MHz": 241, "highest_NQR_line_MHz": 39.3}, "Sn1": {"Vzz_1e21_V_per_m2": -4.25, "asymmetry": 0.48}, "Sn2": {"Vzz_1e21_V_per_m2": 1.74, "asymmetry": 0.27}, "Sn3": {"Vzz_1e21_V_per_m2": 2.67, "asymmetry": 0.48}, "Se1": {"Vzz_1e21_V_per_m2": 5.07, "asymmetry": 0.04}, "Se2": {"Vzz_1e21_V_per_m2": 4.39, "asymmetry": 0.76}}}, "ground_state": {"method": "r²SCAN+rVV10", "program": "dft", "energy_above_hull_meV_per_atom": 83, "magnetic_order": "none"}, "notes_on_the_results": {"notes": ["At Bi, a coarser mesh of k-points changes the gradient by 13%.", "By Löwdin's projections, Bi's p orbital along the axis of Vzz holds 0.89 electrons, and the two across it 0.79 each on average. These counts move charge from anions to cations, so they compare only between sites with like neighbours, and to about 0.03 electron. In our tests an imbalance of under 0.2 electron followed the gradient poorly.", "At Sn1, Sn2, Sn3, Se1 and Se2, a coarser mesh of k-points may change the gradient by up to a quarter, or by 0.04 × 10²¹ V/m² where it is small."]}, "run_times": {"this_property": ["r²SCAN+rVV10 single point with electric field gradients, 2 runs (12 atoms, 800 eV cutoff): 66 s (294 k-points) and 2.8 min (648 k-points) on 16 vCPUs (Intel Xeon).", "r²SCAN+rVV10 single point (12 atoms, 294 k-points): 15 s on 16 vCPUs (AMD EPYC).", "Together these used 66 vCPU-minutes."]}}